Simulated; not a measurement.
{"layers_of": "AlF", "formula": "AlF", "series": "Only the coverage changes.", "face": "Mo(321)", "about": "Part of a network of reactions for the thermal atomic layer deposition of Mo on itself. The slab was cut from the crystal at rev-vdW-DF2's lattice (a = 3.149 Å), and is 8.2 Å thick, with its lowest 45% of atoms held. It has narrow (110) terraces, between close-packed steps. In rev-vdW-DF2's tests of this slab with Cl, CO and an adatom, a finer k-mesh than the energies' moved an energy of adsorption by up to 0.02 eV (0.9%), a wider cell (where the site was the same) by 0.010 eV (0.5%), and more held layers by 0.007 eV (0.4%), where the percentages are of those energies' mean size.", "method": "Plane-wave PAW DFT in our DFT code. rev-vdW-DF2 made the structures and vibrations, from starts that learned potentials proposed, and r²SCAN+rVV10, optB88-vdW and RPBE are single points on those structures. optB88-vdW is close kin to rev-vdW-DF2, so their agreement shows little. RPBE has no dispersion, so it binds large fragments too weakly, to the slab and to each other. A star marks what is adsorbed. Energies are electronic, with no zero-point energy unless they say so. PET-MAD ran with D3 dispersion. The slab is Mo66, with its lowest 30 atoms held, in a cell of 1.11 nm² by 25 Å, with a dipole correction. Its k-mesh is 2×2 shifted for structures and 3×3 for energies, which are extrapolated from a Gaussian smearing of 0.2 eV. Each energy had a search for lower electronic states. rev-vdW-DF2's also tested for a magnet, and the other methods have spin only where it found one. Each layer is the lowest that was found with every copy whole and touching the slab, and with no atom of the slab over about 1.8 Å from its site. It has to repeat with the cell, so an order that doesn't fit is missed. Copies may not come within bonding distance, of about 1.25 single bonds, except by metal, Si or B atoms, or as bare P. Nothing here tests a layer against breaking up, or against a compound of the film.", "known_errors": ["Against 9 binding energies of H, O and small molecules on Ru, Rh and Ir, derived from measurements, the mean absolute error was 0.33 eV (29% of the mean size) in rev-vdW-DF2, 0.49 (43%) in r²SCAN+rVV10, 0.33 (29%) in optB88-vdW and 0.29 (25%) in RPBE. In rev-vdW-DF2, all of them were too strong. RPBE's error is mostly that of NH₃ and two alkanes, which it binds too weakly or not at all. In rev-vdW-DF2, 7 differences between them of over 0.2 eV (0.61 on average) were 25% off, and 100% had the right sign. So rev-vdW-DF2 missed our pass mark (0.2 eV and 25%, with differences under 50% off and 85% right in sign). Trends between faces are barely tested. No measured case had a halogen, a precursor or a large ligand, or was on Mo or a compound.", "Against the 7 densest layers seen in vacuum on Ru and Rh, the mean absolute error was 0.10 of a layer (17% of the mean size) in rev-vdW-DF2, 0.14 (23%) in r²SCAN+rVV10, 0.10 (17%) in optB88-vdW and 0.08 (14%) in RPBE. Ours end where one more molecule binds by under 30 kT, partly at assumed temperatures, and Cl's and Br's were 56% and 31% too dense in rev-vdW-DF2, though slow sticking may limit the measured ones. Against 2 measured falls of binding with coverage on Ru, the mean absolute error was 0.18 eV (41% of the mean size) in rev-vdW-DF2, 0.15 (34%) in r²SCAN+rVV10, 0.18 (40%) in optB88-vdW and 0.07 (16%) in RPBE. So rev-vdW-DF2 met our pass mark (20% in the layers, and 0.2 eV and 50% in the falls). No measured case was of a large ligand, or on Mo or a compound.", "For 42 random fragments and faces, a search twice as long from another seed differed by 0.010 eV a copy on average over 216 counts (4% of their mean change with coverage), and 0.24 at worst, where no atom of the slab had moved by over 0.8 Å. Where one had, it was 0.037 eV a copy on average over 69 counts (11% of their mean change with coverage), and 0.23 at worst.", "In 54 random cases with no spin in the narrower cells, VASP's r²SCAN+rVV10 gave the changes in a copy's mean energy with coverage within 0.011 eV of this program's on average (2.4% of their mean size), and 0.05 eV at worst."], "search": "At each count the learned potential PET-MAD began 80 to 128 relaxations, of ordered and random arrangements and of changes to the lowest. Another learned potential also ranked the lowest, with short anneals. DFT relaxed up to 4 of each count, and a lower one may exist.", "reaction": "AlF(g) → AlF*", "how_to_read": "A further copy's energy is the mean for those added since the row before. Structures have z from the clean slab's highest atom. Only the last listed copy vibrates, with everything else still, and it needn't be a typical one.", "clean_face_in_rev-vdW-DF2": {"sides_Å": [[9.96, 0.0], [-1.99, 11.18]], "repeats_of_its_smallest_cell": 6, "work_function_eV": 4.45, "highest_atoms_Å": "Mo 5.02 -0.02 -2.32; Mo 5.02 9.29 -2.31; Mo 3.02 1.84 -2.32; Mo 7.01 7.43 -2.32; Mo -0.96 5.56 -2.31; Mo 1.03 3.70 -2.32; Mo 6.00 2.38 -1.45; Mo 7.99 0.52 -1.45; Mo 4.01 4.24 -1.45; Mo 7.99 9.83 -1.45; Mo 0.03 7.97 -1.45; Mo 2.02 6.10 -1.45; Mo 0.97 10.40 -0.74; Mo 2.96 8.54 -0.74; Mo 0.97 1.08 -0.74; Mo 4.95 6.67 -0.74; Mo 6.94 4.81 -0.74; Mo 8.93 2.95 -0.74; Mo 3.97 10.88 0.00; Mo 5.96 9.02 0.00; Mo 3.96 1.57 0.00; Mo 7.95 7.16 0.00; Mo -0.02 5.30 0.00; Mo 1.97 3.43 0.00"}, "layers": [{"copies": 1, "per_nm²": 0.9, "each_further_copy_eV": {"rev-vdW-DF2": -3.05, "r²SCAN+rVV10": -3.59, "optB88-vdW": -2.96, "RPBE": -2.76, "range": "0.83 eV, 27% of their mean size (0.63 eV without RPBE)", "signs": "agree"}, "in_rev-vdW-DF2": {"copies_by_their_bonds": {"Al to 6 Mo": 1}, "bonds_to_the_slab_Å": {"Al–Mo": "2.65 to 3.17"}, "mean_bader_charge_e": 0.3, "work_function_eV": 4.98, "largest_move_of_a_slab_atom_Å": 0.08, "the_last_copy's_wavenumbers_cm-1": "65 73 139 171 204 775", "structure_Å": "Al 1.03 -1.61 0.93; F 1.04 -1.47 2.60"}}, {"copies": 4, "per_nm²": 3.6, "each_further_copy_eV": {"rev-vdW-DF2": -3.19, "r²SCAN+rVV10": -3.82, "optB88-vdW": -3.07, "RPBE": -2.72, "range": "1.10 eV, 34% of their mean size (0.75 eV without RPBE)", "signs": "agree"}, "mean_of_all_copies_eV": {"rev-vdW-DF2": -3.15, "r²SCAN+rVV10": -3.76, "optB88-vdW": -3.04, "RPBE": -2.73}, "in_rev-vdW-DF2": {"copies_by_their_bonds": {"Al to 6 Mo": 3, "Al to 5 Mo; F to 1 Mo": 1}, "bonds_to_the_slab_Å": {"Al–Mo": "2.62 to 3.26", "F–Mo": "2.24"}, "to_the_nearest_other_copy_Å": "1.86 to 1.90", "contacts_of_bonding_length_between_copies": {"Al–F": 3, "Al–Al": 3}, "mean_bader_charge_e": 0.25, "work_function_eV": 4.75, "largest_move_of_a_slab_atom_Å": 0.12, "the_last_copy_is_bonded": "Al to 6 Mo", "the_last_copy's_wavenumbers_cm-1": "123 169 181 218 296 451", "structure_Å": "Al 4.89 4.13 1.03; F 6.04 3.34 2.23; Al 7.05 2.28 1.03; F 6.70 0.79 1.94; Al 2.86 6.04 1.04; F 3.96 5.19 2.27; Al 0.81 7.89 0.92; F 1.92 7.11 2.25"}}, {"copies": 6, "per_nm²": 5.4, "each_further_copy_eV": {"rev-vdW-DF2": -3.34, "r²SCAN+rVV10": -4.04, "optB88-vdW": -3.21, "RPBE": -2.94, "range": "1.10 eV, 33% of their mean size (0.83 eV without RPBE)", "signs": "agree"}, "mean_of_all_copies_eV": {"rev-vdW-DF2": -3.22, "r²SCAN+rVV10": -3.85, "optB88-vdW": -3.1, "RPBE": -2.8}, "in_rev-vdW-DF2": {"copies_by_their_bonds": {"Al to 6 Mo": 6}, "bonds_to_the_slab_Å": {"Al–Mo": "2.67 to 3.29"}, "to_the_nearest_other_copy_Å": "1.86", "contacts_of_bonding_length_between_copies": {"Al–F": 6, "Al–Al": 6}, "mean_bader_charge_e": 0.28, "work_function_eV": 4.92, "largest_move_of_a_slab_atom_Å": 0.11, "the_last_copy's_wavenumbers_cm-1": "112 132 223 326 363 506", "structure_Å": "Al 2.86 6.09 1.05; F 3.89 5.21 2.30; Al 4.85 4.23 1.05; F 5.88 3.35 2.30; Al 6.84 2.37 1.05; F 7.88 1.49 2.30; Al 8.84 0.50 1.05; F 9.87 -0.37 2.30; Al -1.12 9.82 1.05; F -0.09 8.94 2.30; Al 0.87 7.96 1.05; F 1.90 7.08 2.30"}}, {"copies": 8, "per_nm²": 7.2, "each_further_copy_eV": {"rev-vdW-DF2": -2.63, "r²SCAN+rVV10": -3.21, "optB88-vdW": -2.54, "RPBE": -2.26, "range": "0.95 eV, 36% of their mean size (0.67 eV without RPBE)", "signs": "agree"}, "mean_of_all_copies_eV": {"rev-vdW-DF2": -3.07, "r²SCAN+rVV10": -3.69, "optB88-vdW": -2.96, "RPBE": -2.67}, "in_rev-vdW-DF2": {"copies_by_their_bonds": {"Al to 6 Mo": 6, "Al to 4 Mo": 2}, "bonds_to_the_slab_Å": {"Al–Mo": "2.56 to 3.32"}, "to_the_nearest_other_copy_Å": "1.85 to 3.00", "contacts_of_bonding_length_between_copies": {"Al–F": 6, "Al–Al": 9}, "mean_bader_charge_e": 0.33, "work_function_eV": 5.73, "largest_move_of_a_slab_atom_Å": 0.18, "the_last_copy_is_bonded": "Al to 4 Mo", "the_last_copy's_wavenumbers_cm-1": "82 93 133 174 231 802", "structure_Å": "Al 2.85 6.09 1.06; F 3.93 5.26 2.30; Al 4.80 4.16 1.08; F 5.98 3.44 2.29; Al 6.79 2.31 1.07; F 8.00 1.60 2.27; Al 6.88 11.70 1.05; F 7.57 10.50 2.27; Al -1.18 9.76 1.04; F -0.38 8.66 2.28; Al 0.81 7.90 1.06; F 1.79 6.97 2.30; Al 2.09 1.26 1.78; F 1.62 1.07 3.37; Al 4.34 -0.72 1.79; F 4.15 -1.26 3.35"}}, {"copies": 10, "per_nm²": 9.0, "each_further_copy_eV": {"rev-vdW-DF2": -3.19, "r²SCAN+rVV10": -3.76, "optB88-vdW": -3.16, "RPBE": -2.7, "range": "1.06 eV, 33% of their mean size (0.60 eV without RPBE)", "signs": "agree"}, "mean_of_all_copies_eV": {"rev-vdW-DF2": -3.09, "r²SCAN+rVV10": -3.71, "optB88-vdW": -3.0, "RPBE": -2.67}, "in_rev-vdW-DF2": {"copies_by_their_bonds": {"Al to 4 Mo": 4, "Al to 6 Mo": 3, "Al to 5 Mo": 2, "Al to 3 Mo": 1}, "bonds_to_the_slab_Å": {"Al–Mo": "2.58 to 3.30"}, "to_the_nearest_other_copy_Å": "1.86 to 1.88", "contacts_of_bonding_length_between_copies": {"Al–Al": 13, "Al–F": 9}, "mean_bader_charge_e": 0.3, "work_function_eV": 5.23, "largest_move_of_a_slab_atom_Å": 0.19, "the_last_copy_is_bonded": "Al to 6 Mo", "the_last_copy's_wavenumbers_cm-1": "186 199 224 248 332 486", "structure_Å": "Al 2.40 10.03 1.76; F 1.56 11.13 3.00; Al 0.96 7.62 0.97; F 1.73 8.45 2.48; Al 5.84 6.86 2.11; F 5.26 7.95 3.24; Al 0.13 2.69 1.94; F -0.66 3.94 3.02; Al 7.95 4.68 1.95; F 7.12 5.86 3.04; Al 6.61 2.31 1.01; F 6.91 3.24 2.59; Al 2.22 0.69 1.92; F 1.46 1.95 3.03; Al -1.19 9.58 0.99; F -0.84 10.47 2.58; Al 4.58 4.26 0.94; F 4.64 5.43 2.34; Al 6.68 11.55 1.00; F 7.03 12.46 2.58"}}, {"copies": 12, "per_nm²": 10.8, "each_further_copy_eV": {"rev-vdW-DF2": -3.12, "r²SCAN+rVV10": -3.99, "optB88-vdW": -2.98, "RPBE": -2.54, "range": "1.45 eV, 46% of their mean size (1.01 eV without RPBE)", "signs": "agree"}, "mean_of_all_copies_eV": {"rev-vdW-DF2": -3.1, "r²SCAN+rVV10": -3.75, "optB88-vdW": -2.99, "RPBE": -2.65}, "in_rev-vdW-DF2": {"copies_by_their_bonds": {"Al to 4 Mo": 6, "Al to 6 Mo": 6}, "bonds_to_the_slab_Å": {"Al–Mo": "2.66 to 3.30"}, "to_the_nearest_other_copy_Å": "1.84 to 1.89", "contacts_of_bonding_length_between_copies": {"Al–F": 12, "Al–Al": 18}, "mean_bader_charge_e": 0.31, "work_function_eV": 5.21, "largest_move_of_a_slab_atom_Å": 0.2, "the_last_copy_is_bonded": "Al to 6 Mo", "the_last_copy's_wavenumbers_cm-1": "191 219 230 270 319 499", "structure_Å": "Al 2.15 10.13 1.91; F 1.45 11.35 3.06; Al 0.72 7.80 1.00; F 1.08 8.71 2.57; Al 6.13 6.40 1.91; F 5.43 7.63 3.06; Al 0.16 2.67 1.91; F -0.54 3.90 3.06; Al 4.14 8.27 1.91; F 3.44 9.49 3.06; Al 8.13 4.54 1.91; F 7.42 5.76 3.06; Al 6.70 2.21 1.00; F 7.06 3.12 2.57; Al 2.72 5.94 1.00; F 3.07 6.85 2.57; Al 2.15 0.81 1.91; F 1.45 2.04 3.06; Al -1.27 9.66 1.00; F -0.91 10.57 2.57; Al 4.71 4.08 1.00; F 5.07 4.99 2.57; Al 6.70 11.53 1.00; F 7.06 12.44 2.57"}}, {"copies": 13, "per_nm²": 11.7, "each_further_copy_eV": {"rev-vdW-DF2": -2.06, "r²SCAN+rVV10": -2.63, "optB88-vdW": -2.0, "RPBE": -1.79, "range": "0.84 eV, 40% of their mean size (0.63 eV without RPBE)", "signs": "agree"}, "mean_of_all_copies_eV": {"rev-vdW-DF2": -3.02, "r²SCAN+rVV10": -3.67, "optB88-vdW": -2.92, "RPBE": -2.58}, "in_rev-vdW-DF2": {"copies_by_their_bonds": {"Al to 4 Mo": 6, "Al to 6 Mo": 6, "Al to 1 Mo": 1}, "bonds_to_the_slab_Å": {"Al–Mo": "2.55 to 3.31"}, "to_the_nearest_other_copy_Å": "1.83 to 1.93", "contacts_of_bonding_length_between_copies": {"Al–Al": 21, "Al–F": 12}, "mean_bader_charge_e": 0.35, "work_function_eV": 5.6, "largest_move_of_a_slab_atom_Å": 0.32, "the_last_copy_is_bonded": "Al to 6 Mo", "the_last_copy's_wavenumbers_cm-1": "192 223 230 273 300 527", "structure_Å": "Al 2.14 10.11 1.93; F 1.41 11.33 3.05; Al 0.75 7.82 0.99; F 1.12 8.66 2.59; Al 6.23 6.70 1.81; F 5.09 7.43 3.06; Al 0.19 2.71 1.99; F -0.66 3.94 3.05; Al 4.34 8.59 1.85; F 3.43 9.52 3.11; Al 7.97 4.54 1.93; F 7.08 5.67 3.07; Al 6.71 2.18 0.97; F 6.98 3.07 2.56; Al 2.81 6.06 0.91; F 2.71 6.02 2.77; Al 4.78 4.12 0.94; F 4.57 4.20 2.81; Al 2.08 0.77 1.94; F 1.26 1.78 3.20; Al -1.25 9.66 0.97; F -0.93 10.46 2.57; Al 2.73 4.18 2.87; F 2.32 3.89 4.45; Al 6.73 11.52 0.98; F 6.95 12.48 2.52"}}, {"copies": 14, "per_nm²": 12.6, "each_further_copy_eV": {"rev-vdW-DF2": -2.61, "r²SCAN+rVV10": -3.04, "optB88-vdW": -2.6, "RPBE": -2.28, "range": "0.76 eV, 29% of their mean size (0.44 eV without RPBE)", "signs": "agree"}, "mean_of_all_copies_eV": {"rev-vdW-DF2": -2.99, "r²SCAN+rVV10": -3.62, "optB88-vdW": -2.9, "RPBE": -2.56}, "in_rev-vdW-DF2": {"copies_by_their_bonds": {"Al to 6 Mo": 6, "Al to 2 Mo": 4, "Al to 4 Mo": 2, "Al to 3 Mo": 2}, "bonds_to_the_slab_Å": {"Al–Mo": "2.59 to 3.29"}, "to_the_nearest_other_copy_Å": "1.81 to 1.91", "contacts_of_bonding_length_between_copies": {"Al–F": 14, "Al–Al": 23}, "mean_bader_charge_e": 0.35, "work_function_eV": 4.83, "largest_move_of_a_slab_atom_Å": 0.38, "the_last_copy_is_bonded": "Al to 2 Mo", "the_last_copy's_wavenumbers_cm-1": "183 250 293 385 412 497", "structure_Å": "Al 1.30 4.51 2.55; F 1.52 2.83 3.26; Al 8.89 0.45 0.93; F 8.33 0.47 2.74; Al 8.15 4.18 1.70; F 8.04 5.00 3.34; Al 1.98 1.51 1.91; F 2.93 0.38 3.02; Al 6.70 2.08 0.89; F 7.26 2.78 2.51; Al -0.78 6.34 2.77; F 0.50 5.52 3.86; Al 2.92 6.03 0.92; F 2.79 5.55 2.78; Al -1.10 9.75 0.96; F -1.42 9.80 2.81; Al 0.93 7.92 0.98; F 1.48 8.87 2.61; Al 4.78 3.97 0.91; F 5.27 4.72 2.53; Al 2.15 10.48 2.02; F 3.53 10.43 3.37; Al 7.28 8.40 2.85; F 8.52 7.55 3.96; Al 5.93 6.29 1.74; F 6.03 7.04 3.36; Al 5.13 10.25 2.53; F 6.11 9.43 3.84"}}, {"copies": 16, "per_nm²": 14.4, "each_further_copy_eV": {"rev-vdW-DF2": -2.27, "r²SCAN+rVV10": -3.08, "optB88-vdW": -2.17, "RPBE": -1.75, "range": "1.33 eV, 57% of their mean size (0.91 eV without RPBE)", "signs": "agree"}, "mean_of_all_copies_eV": {"rev-vdW-DF2": -2.9, "r²SCAN+rVV10": -3.55, "optB88-vdW": -2.8, "RPBE": -2.46}, "in_rev-vdW-DF2": {"copies_by_their_bonds": {"Al to 2 Mo": 6, "Al to 6 Mo": 6, "Al to 4 Mo": 4}, "bonds_to_the_slab_Å": {"Al–Mo": "2.51 to 3.26"}, "to_the_nearest_other_copy_Å": "1.81 to 2.05", "contacts_of_bonding_length_between_copies": {"Al–F": 16, "Al–Al": 30}, "mean_bader_charge_e": 0.4, "work_function_eV": 4.99, "largest_move_of_a_slab_atom_Å": 0.37, "the_last_copy_is_bonded": "Al to 4 Mo", "the_last_copy's_wavenumbers_cm-1": "156 188 219 264 293 633", "structure_Å": "Al 2.84 11.57 2.41; F 4.08 11.37 3.79; Al 5.26 10.35 2.84; F 6.41 9.50 3.96; Al 5.98 6.34 1.73; F 6.18 7.04 3.37; Al 1.80 4.69 2.66; F 2.72 3.50 3.68; Al -0.44 6.43 2.87; F 0.76 5.47 3.92; Al 2.74 2.06 2.48; F 3.52 0.83 3.64; Al 2.96 6.02 0.76; F 2.98 6.05 2.72; Al -1.04 9.76 0.94; F -1.25 9.78 2.77; Al 7.41 8.41 2.88; F 8.59 7.54 3.98; Al 0.97 7.88 0.95; F 0.84 7.84 2.79; Al 6.75 2.11 0.91; F 7.19 2.88 2.56; Al 8.08 4.33 1.77; F 8.27 5.08 3.40; Al 4.80 3.99 0.92; F 5.27 4.79 2.53; Al 8.82 0.32 0.86; F 8.53 0.50 2.73; Al 0.27 2.55 1.60; F 0.99 1.71 3.08; Al 3.87 8.47 1.62; F 3.98 8.83 3.34"}}, {"copies": 18, "per_nm²": 16.2, "each_further_copy_eV": {"rev-vdW-DF2": -2.34, "r²SCAN+rVV10": -3.22, "optB88-vdW": -2.18, "RPBE": -1.74, "range": "1.48 eV, 62% of their mean size (1.04 eV without RPBE)", "signs": "agree"}, "mean_of_all_copies_eV": {"rev-vdW-DF2": -2.84, "r²SCAN+rVV10": -3.52, "optB88-vdW": -2.74, "RPBE": -2.38}, "in_rev-vdW-DF2": {"copies_by_their_bonds": {"Al to 6 Mo": 6, "Al to 2 Mo": 6, "Al to 4 Mo": 6}, "bonds_to_the_slab_Å": {"Al–Mo": "2.59 to 3.10"}, "to_the_nearest_other_copy_Å": "1.82 to 1.87", "contacts_of_bonding_length_between_copies": {"Al–Al": 36, "Al–F": 18}, "mean_bader_charge_e": 0.47, "work_function_eV": 5.03, "largest_move_of_a_slab_atom_Å": 0.37, "the_last_copy_is_bonded": "Al to 2 Mo", "the_last_copy's_wavenumbers_cm-1": "197 241 341 380 421 509", "structure_Å": "Al 8.89 0.26 0.83; F 9.26 1.02 2.55; Al 6.90 2.13 0.83; F 7.27 2.88 2.55; Al -0.76 6.53 2.72; F 0.61 5.98 3.82; Al 3.23 2.80 2.72; F 4.59 2.25 3.82; Al -1.06 9.58 0.83; F -0.70 10.34 2.55; Al 2.92 5.85 0.83; F 3.28 6.61 2.55; Al 5.22 10.25 2.72; F 6.59 9.70 3.82; Al 5.22 0.94 2.72; F 6.59 0.39 3.82; Al 4.91 3.99 0.83; F 5.28 4.75 2.55; Al 0.93 7.71 0.83; F 1.29 8.47 2.55; Al 2.09 9.95 1.71; F 2.14 10.76 3.38; Al 6.07 6.22 1.71; F 6.12 7.04 3.38; Al 7.21 8.39 2.72; F 8.58 7.84 3.82; Al 4.08 8.09 1.71; F 4.13 8.90 3.38; Al 2.09 0.63 1.72; F 2.14 1.45 3.38; Al 0.10 2.50 1.71; F 0.14 3.31 3.38; Al 8.06 4.36 1.71; F 8.11 5.17 3.38; Al 1.24 4.67 2.72; F 2.60 4.11 3.82"}}], "denser_layers": "With 19 copies PET-MAD's relaxations left no such layer: a copy broke up (31 starts); a copy rose out of contact with the slab (1 start). DFT didn't try that count. So the last row is where the search ended, and a real layer may saturate before or after it.", "unevenness": "In rev-vdW-DF2 these counts lie above patches of a thinner and a denser layer: 4 (0.25 eV a cell), 8 (0.70 eV a cell), 10 (0.28 eV a cell), 13 (0.28 eV a cell). Either the copies gather into islands, or the cell or the search missed a lower arrangement.", "whether_the_methods_agree_on_further_copies": {"margin_eV": 0.05, "on_each_member's_sign": {"agree": 10, "disagree": 0}, "on_each_pair's_order": {"agree": 32, "disagree": 8, "too_close_to_tell": 5}}, "run_times": ["a search for a fragment's layers with the learned potential PET-MAD (114 atoms): 3,643 s on 16 vCPUs (AMD EPYC).", "anneals by molecular dynamics, and relaxations with a learned potential, and not DFT, 10 runs (68 to 102 atoms): 66 to 97 s each on one shared H100.", "relaxations with a learned potential, and not DFT, 10 runs (68 to 102 atoms): 1 to 2 s each on one shared H100.", "rev-vdW-DF2 relaxation of a slab in our DFT code, 40 runs (66 to 102 atoms): 29 to 174 s each on 16 vCPUs (AMD EPYC, Intel Xeon).", "rev-vdW-DF2 single point on a slab in our DFT code, with a search for lower electronic states, 12 runs (66 to 102 atoms): 16 to 398 s each on 16 vCPUs (AMD EPYC).", "r²SCAN+rVV10 single point on a slab in our DFT code, with a search for lower electronic states, 11 runs (66 to 102 atoms): 117 to 275 s each on 16 vCPUs (AMD EPYC, Intel Xeon).", "optB88-vdW single point on a slab in our DFT code, with a search for lower electronic states, 11 runs (66 to 102 atoms): 36 to 89 s each on 16 vCPUs (AMD EPYC, Intel Xeon).", "RPBE single point on a slab in our DFT code, with a search for lower electronic states, 11 runs (66 to 102 atoms): 34 to 99 s each on 16 vCPUs (AMD EPYC).", "rev-vdW-DF2 force constants of an adsorbate by finite differences in our DFT code, 10 runs (68 to 102 atoms): 142 to 208 s each on 16 vCPUs (AMD EPYC)."]}